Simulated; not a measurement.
{"formula": "PbNbF7", "space_group": "P2_1/m", "property": "spin–orbit splittings at the band edges", "method": {"name": "r²SCAN with spin–orbit coupling", "program": "dft", "known_error": "In our tests on 11 semiconductors with no atom heavier than tellurium, r²SCAN's split-off energies were typically 5% under the measured ones (in Carrier and Wei, arXiv:cond-mat/0403409), while its gaps are usually too narrow, and its spin splittings have had only one test against measurement (Sakano et al., arXiv:1205.3005)."}, "notes": ["The bands, and so the gap, were made self-consistent with spin–orbit coupling, with no atom moved.", "The crystal has an inversion, which with time reversal keeps every level twofold, so no band's spins are split.", "Coordinates of k are in the reciprocal axes of the conventional cell.", "The remaining notes are on the crystal's structure and ground state.", "The gap of a halide in r²SCAN is typically 25 to 35% too narrow, by our tests.", "With spin–orbit coupling a gap in r²SCAN is usually too narrow, so it needn't be nearer the real one than the gap without."], "values": {"r²SCAN_gap_without_the_coupling_eV": 4.77, "r²SCAN_gap_with_the_coupling_eV": 4.66, "valence_top_at": "near k = (0, 0.17, 0.5)", "conduction_bottom_at": "zone-boundary point k = (0.5, 0, −0.5)", "valence_spin_splitting_meV": 0, "valence_spin_splitting_coefficient_α_eV_Å": 0, "conduction_spin_splitting_meV": 0, "conduction_spin_splitting_coefficient_α_eV_Å": 0}, "structure": {"cell": {"a": 4.896, "b": 7.315, "c": 6.802, "beta": 93.96}, "sites": [["Pb", "2e", 0.0117, 0.25, 0.3235], ["Nb", "2e", 0.4637, 0.25, 0.7855], ["F", "2e", 0.1615, 0.25, 0.948], ["F", "2e", 0.5926, 0.25, 0.5121], ["F", "2e", 0.6391, 0.25, 0.0543], ["F", "4f", 0.1943, 0.0774, 0.6396], ["F", "4f", 0.3293, 0.5301, 0.2101]], "relaxed_in": "r²SCAN", "starting_structure": "a calculated one from the Open Quantum Materials Database"}, "ground_state": {"method": "r²SCAN", "program": "dft", "energy_above_hull_meV_per_atom": 0, "magnetic_order": "none"}, "notes_on_the_results": {"notes": ["Without the coupling, neither edge is a threefold level that lies clear of the other bands, so no split-off energy is given."]}, "run_times": {"this_property": ["r²SCAN+SOC single point with band energies (18 atoms, 40 k-points, with a search for the band edges over many further k-points): 26 s on 16 vCPUs (Intel Xeon)."]}}